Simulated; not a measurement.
{"formula": "Sr3Ag8", "space_group": "Immm", "property": "orbital make-up of the electronic states", "method": {"name": "r²SCAN, with Löwdin's projections of the states", "program": "our DFT code", "known_error": "In our tests on 61 crystals, our DFT code and VASP agreed within 0.05 eV on a centre and 1 point on a share nine times in ten, but another choice of orbitals often changes a share by 10 to 60% of itself, and typically moves a centre by 0.1 eV, or by 0.3 for an early metal's d and 0.7 for a metal's p."}, "notes": ["Our DFT code projects the states on free atoms' orbitals, made orthogonal by Löwdin's method, and our own script averages over energy, so counts and shares are approximate.", "A shell's centre is the mean energy of the middle 80% of its filled states, over all its element's atoms, and its marks are the means around their 10% and 90% points. Its count includes its share of the bonds, so a formally empty shell has one too.", "Energies are from the Fermi level, and states are counted down to −12 eV. A shell may have gaps between its marks, so its centre is a mean and needn't be a level. Weight in a distant band can pull a mark far out, and the centre too.", "Densities of states are of both spins, and are converged to about 5%, except beside narrow peaks and in dips. Those at the Fermi level are averaged over about 0.1 eV, so beside a steep edge they take in its tail.", "The empty d shell of Sr is projected on for the shares, and not for the counts.", "The d shell of Sr is wide enough to take in part of the neighbours' states, so its weight at the Fermi level can be too high."], "caution": "Some of these results are doubtful; see the notes after them.", "values": {"filled_shells": {"Ag 4d": {"electrons_per_atom": 9.9, "centre_eV": -4.84, "lower_mark_eV": -5.7, "upper_mark_eV": -3.8}}, "states_at_the_fermi_level_per_eV_per_atom": 0.36, "mean_states_per_eV_per_atom_in_ranges_from_the_fermi_level": {"−1.5 to 0 eV": 0.31, "−0.3 to 0 eV": 0.34, "0 to 0.3 eV": 0.32, "0 to 1.5 eV": 0.5}, "shares_at_the_fermi_level_percent": {"Sr 4d": 37, "Ag 4d": 6, "the rest": 56}, "states_at_the_fermi_level_per_eV_per_atom_of_its_element": {"Sr 4d": 0.49, "Ag 4d": 0.03}}, "structure": {"cell": {"a": 4.125, "b": 4.636, "c": 28.898}, "sites": [["Sr", "2a", 0, 0, 0], ["Sr", "4j", 0.5, 0, 0.3541], ["Ag", "4i", 0, 0, 0.255], ["Ag", "4i", 0, 0, 0.4524], ["Ag", "4j", 0.5, 0, 0.0968], ["Ag", "4j", 0.5, 0, 0.1909]], "relaxed_in": "r²SCAN", "starting_structure": "a calculated one from the Alexandria database"}, "ground_state": {"method": "r²SCAN", "program": "our DFT code", "energy_above_hull_meV_per_atom": 45, "magnetic_order": "none"}, "notes_on_the_results": {"notes": ["Within 1.5 eV of the Fermi level the density of states, per eV and atom and averaged over about 0.1 eV, is highest (0.65) at +1.20 eV. Within 1.5 eV of the Fermi level it is lowest (0.23) at the lower end of that range.", "The rest of the states lies in shells that aren't named, such as most elements' outer s, or in no orbital, as between the atoms. At the Fermi level it is so large that the named shells are a poor description. Most metals' empty p shells aren't projected on, so their neighbours' counts and shares take in part of that weight."]}, "run_times": {"this_property": ["Our DFT code, r²SCAN single point with density of states, 2 runs (11 atoms, 9×9×9 k-mesh, 16×16×16 k-mesh for the density of states): 67 to 83 s each on 16 vCPUs (AMD EPYC).", "Of these, the runs added for the analysis of the shells (methods run: r²SCAN) used 22 vCPU-minutes.", "Of these, the runs added for the analysis of the Fermi level (methods run: r²SCAN) used 18 vCPU-minutes.", "A calculation may also rest on runs that weren't added for it."]}}